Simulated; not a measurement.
{"formula": "Zr2GeAs3", "space_group": "P-4m2", "property": "orbital make-up of the electronic states", "method": {"name": "r²SCAN, with Löwdin's projections of the states", "program": "our DFT code", "known_error": "In our tests on 61 crystals, our DFT code and VASP agreed within 0.05 eV on a centre and 1 point on a share nine times in ten, but another choice of orbitals often changes a share by 10 to 60% of itself, and typically moves a centre by 0.1 eV, or by 0.3 for an early metal's d and 0.7 for a metal's p."}, "notes": ["Our DFT code projects the states on free atoms' orbitals, made orthogonal by Löwdin's method, and our own script averages over energy, so counts and shares are approximate.", "A shell's centre is the mean energy of the middle 80% of its filled states, over all its element's atoms, and its marks are the means around their 10% and 90% points. Its count includes its share of the bonds, so a formally empty shell has one too.", "Energies are from the Fermi level, and states are counted down to −17 eV. A shell may have gaps between its marks, so its centre is a mean and needn't be a level. Weight in a distant band can pull a mark far out, and the centre too.", "Densities of states are of both spins, and are converged to about 5%, except beside narrow peaks and in dips. Those at the Fermi level are averaged over about 0.1 eV, so beside a steep edge they take in its tail.", "The rest of the states lies in shells that aren't named, such as most elements' outer s, or in no orbital, as between the atoms. Most metals' empty p shells aren't projected on, so their neighbours' counts and shares take in part of that weight."], "structure": {"cell": {"a": 3.717, "c": 8.277}, "sites": [["Zr", "2g", 0, 0.5, 0.2685], ["Ge", "1a", 0, 0, 0], ["As", "1b", 0.5, 0.5, 0], ["As", "2g", 0, 0.5, 0.6169]], "relaxed_in": "r²SCAN", "starting_structure": "a calculated one, made by putting other elements into a structure from the Materials Project or the Crystallography Open Database and relaxing it with the learned potential PET-OMat"}, "values": {"filled_shells": {"Zr 4d": {"electrons_per_atom": 3.0, "centre_eV": -2.61, "lower_mark_eV": null, "upper_mark_eV": -0.8}, "Ge 4s": {"electrons_per_atom": 1.4, "centre_eV": -8.49, "lower_mark_eV": -12.8, "upper_mark_eV": -2.8}, "Ge 4p": {"electrons_per_atom": 2.7, "centre_eV": null, "lower_mark_eV": null, "upper_mark_eV": -1.0}, "As 4s": {"electrons_per_atom": 1.6, "centre_eV": -10.89, "lower_mark_eV": -12.8, "upper_mark_eV": -7.2}, "As 4p": {"electrons_per_atom": 3.6, "centre_eV": -2.99, "lower_mark_eV": -6.2, "upper_mark_eV": -1.0}}, "states_at_the_fermi_level_per_eV_per_atom": 0.3, "mean_states_per_eV_per_atom_in_ranges_from_the_fermi_level": {"−1.5 to 0 eV": 0.48, "−0.3 to 0 eV": 0.31, "0 to 0.3 eV": 0.33, "0 to 1.5 eV": 0.25}, "shares_at_the_fermi_level_percent": {"As 4p": 43, "Zr 4d": 38, "Ge 4p": 10, "As 4s": 3, "Ge 4s": 3, "the rest": 3}, "states_at_the_fermi_level_per_eV_per_atom_of_its_element": {"Zr 4d": 0.34, "Ge 4s": 0.05, "Ge 4p": 0.18, "As 4s": 0.02, "As 4p": 0.26}}, "ground_state": {"method": "r²SCAN", "program": "our DFT code", "energy_above_hull_meV_per_atom": 29, "magnetic_order": "none"}, "notes_on_the_results": {"notes": ["Part of Ge 4p lies far down, among the s bands, which pull its lower mark down to −10.4 eV, and can pull its centre too, which comes out at −3.74 eV, so neither is given as a value.", "Part of Zr 4d lies far down, among the s bands, which pull its lower mark down to −8.1 eV, so that isn't given as a value.", "Within 1.5 eV of the Fermi level the density of states, per eV and atom and averaged over about 0.1 eV, is highest (1.02) at the lower end of that range. Within 1.5 eV of the Fermi level it is lowest (0.16) at +0.65 eV."]}, "run_times": {"this_property": ["Our DFT code, r²SCAN single point with density of states (6 atoms, 500 k-points, 2,592-point k-mesh for the density of states): 54 s on 4 vCPUs (AMD EPYC)."]}}